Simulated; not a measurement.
{"formula": "MgTi11O20", "space_group": "Pm", "property": "orbital make-up of the electronic states", "method": {"name": "r²SCAN+U (U = 1.4 eV on Ti), with Löwdin's projections of the states", "program": "our DFT code", "known_error": "In our tests on eleven compounds of Cr to Ni, VASP's U, which acts on other orbitals than our DFT code's, gave the d states 1 to 9 points more of the valence edge, in one made the lowest empty state another band's, and moved the d states' centre up by up to 0.4 eV and the anion's p down by up to 0.6 in the five where those were compared, while another choice of orbitals often changes a share by 10 to 60% of itself."}, "notes": ["Our DFT code projects the states on free atoms' orbitals, made orthogonal by Löwdin's method, and our own script averages over energy, so counts and shares are approximate.", "A shell's centre is the mean energy of the middle 80% of its filled states, over all its element's atoms, and its marks are the means around their 10% and 90% points. Its count includes its share of the bonds, so a formally empty shell has one too.", "What a shell has below the lowest energy that is counted, as in the 2s bands of N, O and F, is left out, so its count can be short.", "Energies are from the valence-band top, and states are counted down to −12 eV. A shell may have gaps between its marks, so its centre is a mean and needn't be a level. Weight in a distant band can pull a mark far out, and the centre too.", "The U lowers the filled states of the shell that it acts on and raises the empty ones, so these figures depend on its size.", "The shares of the highest filled and the lowest empty state are means over any states that are degenerate with them. Those within 0.3 eV can differ, since a flatter band nearby can outweigh that state.", "The rest of the states lies in shells that aren't named, such as most elements' outer s, or in no orbital, as between the atoms. Most metals' empty p shells aren't projected on, so their neighbours' counts and shares take in part of that weight.", "The remaining notes are on the crystal's structure and ground state.", "r²SCAN+U can choose the wrong magnetic order, or give one to a crystal that really has none.", "A U can give moments to a compound with one d electron that really has none, as it does the metal SrVO₃, and VO₂, whose ions really pair.", "With a U, an order of the d orbitals can distort a crystal far more than it really does."], "caution": "The crystal's structure or ground state is in some doubt; see the notes after the results.", "values": {"filled_shells": {"Ti 3d": {"electrons_per_atom": 2.0, "centre_eV": -4.91, "lower_mark_eV": -7.2, "upper_mark_eV": -0.3}, "O 2p": {"electrons_per_atom": 5.0, "centre_eV": -5.43, "lower_mark_eV": -7.2, "upper_mark_eV": -3.9}}, "shares_within_0.3_eV_of_the_valence_band_top_percent": {"Ti 3d": 85, "O 2p": 13, "the rest": 2}, "shares_within_0.3_eV_of_the_conduction_band_bottom_percent": {"Ti 3d": 90, "O 2p": 8, "the rest": 2}, "shares_of_the_highest_filled_state_percent": {"Ti 3d": 82, "O 2p": 16, "the rest": 2}, "shares_of_the_lowest_empty_state_percent": {"Ti 3d": 91, "O 2p": 8, "the rest": 2}, "other_spins_edge_below_the_valence_band_top_eV": 0.18, "other_spins_edge_above_the_conduction_band_bottom_eV": 0.02, "top_and_bottom_have_opposite_spins": true}, "structure": {"cell": {"a": 7.536, "b": 10.024, "c": 10.569, "beta": 109.93}, "sites": [["Mg", "1a", 0, 0, 0], ["Mg", "1b", 0.3117, 0.5, 0.541], ["Ti", "1a", 0.0039, 0, 0.5018], ["Ti", "1a", 0.4892, 0, 0.2444], ["Ti", "1a", 0.5077, 0, 0.7462], ["Ti", "1b", 0.3003, 0.5, 0.0379], ["Ti", "1b", 0.8022, 0.5, 0.7887], ["Ti", "1b", 0.8043, 0.5, 0.2861], ["Ti", "2c", 0.3314, 0.1858, 0.9943], ["Ti", "2c", 0.336, 0.191, 0.498], ["Ti", "2c", 0.4678, 0.3127, 0.7947], ["Ti", "2c", 0.4693, 0.3122, 0.292], ["Ti", "2c", 0.8328, 0.1843, 0.2458], ["Ti", "2c", 0.8401, 0.1864, 0.7453], ["Ti", "2c", 0.9672, 0.3098, 0.0436], ["Ti", "2c", 0.974, 0.3182, 0.5406], ["O", "1a", 0.284, 0, 0.0653], ["O", "1a", 0.2971, 0, 0.5592], ["O", "1a", 0.7865, 0, 0.3205], ["O", "1a", 0.7949, 0, 0.8088], ["O", "1b", 0.0107, 0.5, 0.9739], ["O", "1b", 0.0187, 0.5, 0.4655], ["O", "1b", 0.5101, 0.5, 0.2254], ["O", "1b", 0.5195, 0.5, 0.7303], ["O", "2c", 0.0543, 0.1908, 0.9077], ["O", "2c", 0.0652, 0.1822, 0.4177], ["O", "2c", 0.2411, 0.3239, 0.1325], ["O", "2c", 0.2604, 0.315, 0.6295], ["O", "2c", 0.3794, 0.3707, 0.926], ["O", "2c", 0.3852, 0.3615, 0.4294], ["O", "2c", 0.421, 0.1347, 0.3588], ["O", "2c", 0.4326, 0.134, 0.8521], ["O", "2c", 0.5472, 0.1826, 0.1623], ["O", "2c", 0.5644, 0.1817, 0.6573], ["O", "2c", 0.7392, 0.3196, 0.3713], ["O", "2c", 0.7446, 0.3171, 0.8759], ["O", "2c", 0.8737, 0.3694, 0.1727], ["O", "2c", 0.8763, 0.3638, 0.6799], ["O", "2c", 0.926, 0.1405, 0.1065], ["O", "2c", 0.9311, 0.1316, 0.6148]], "relaxed_in": "r²SCAN+U (U = 1.4 eV on Ti)", "starting_structure": "a calculated one from the Materials Project"}, "ground_state": {"method": "r²SCAN+U", "program": "our DFT code", "energy_above_hull_meV_per_atom": 1, "magnetic_order": "ferrimagnetic", "kind_of_order_is_decided_in_this_method": false}, "notes_on_the_results": {"notes": ["The remaining notes are on the crystal's structure and ground state.", "The crystal's relaxation began in space group P2_1/m with 64 atoms in the primitive cell, and didn't keep that symmetry.", "The magnetic order is undecided, since the runs disagree on how the lowest states rank.", "Against the structure on which the magnetic orders were first compared, the lowest one's relaxation shifts atoms by up to 0.15 Å.", "The electrons with a U may settle in several states, and this is the lowest that a search found in this cell."]}, "run_times": {"this_property": ["Our DFT code, r²SCAN+U single point with density of states (64 atoms, 36 k-points, 288-point k-mesh for the density of states, spin-polarised): 26 min on 16 vCPUs (AMD EPYC)."]}}